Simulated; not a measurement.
{"formula": "TbRe2", "space_group": "P6_3/mmc", "property": "electric field gradients and quadrupole couplings", "method": {"name": "r²SCAN", "program": "our DFT code", "known_error": "In our tests on 74 crystals, 83 quadrupole couplings of various elements lay typically 10% from the measured ones, and within 25% four times in five, though small ones can be far off."}, "notes": ["The gradients are for atoms at rest. Vzz is the tensor's principal value of largest size. A coupling is the size of eQVzz/h, for the isotope's tabulated quadrupole moment Q (Stone, IAEA, INDC(NDS)-0833, 2021). A site's number counts its element's sites in the structure's order. The gradients are calculated with harder PAW data than usual, which can change the gradients at elements other than Re by about a tenth.", "Spin–orbit coupling is left out, which can move the gradients at and beside Re. In our tests it moved some heavy elements' by next to nothing, and Bi's in Bi₂Se₃ by over half.", "In our tests on five metals of lanthanides with 4f in the core, each relaxed in both codes, our DFT code's and VASP's gradients at atoms other than the lanthanide and Pt differed by up to a quarter, and small ones and their asymmetries by more.", "Any hyperfine field from the 4f moments of Tb is left out.", "The remaining notes are on the crystal's structure and ground state.", "Tb is calculated as trivalent, with its 4f electrons held in the core, so their moment and levels are left out. Its PAW file is pslibrary's, regenerated with an added f projector that was set by agreement with VASP.", "The ground state's values with spin–orbit coupling are our DFT code's without it, plus the changes that VASP finds in r²SCAN, since our DFT code can't add it with our PAW files that hold 4f electrons in the core."], "structure": {"cell": {"a": 5.407, "c": 8.814}, "sites": [["Tb", "4f", "1/3", "2/3", 0.0617], ["Re", "2a", 0, 0, 0], ["Re", "6h", 0.8294, 0.6588, 0.25]], "relaxed_in": "r²SCAN", "starting_structure": "a calculated one from the Materials Project"}, "values": {"sites": {"Tb": {"Vzz_1e21_V_per_m2": null}, "Re1": {"Vzz_1e21_V_per_m2": -29.8, "asymmetry": 0.0, "Vzz_axis": "along c", "isotope": "187Re", "quadrupole_coupling_size_MHz": 1396, "highest_NQR_line_MHz": 419}, "Re2": {"Vzz_1e21_V_per_m2": -19.6, "asymmetry": 0.41, "Vzz_axis": "at right angles to c", "isotope": "187Re", "quadrupole_coupling_size_MHz": 921, "highest_NQR_line_MHz": 268}}}, "ground_state": {"method": "r²SCAN", "program": "our DFT code", "energy_above_hull_meV_per_atom": 0, "magnetic_order_without_4f_moments": "none"}, "notes_on_the_results": {"notes": ["In 10²¹ V/m², Vzz comes out as +1.66 (asymmetry 0.00) at Tb. That isn't given as a value, since the 4f electrons are frozen as a round shell, which leaves out their own gradient.", "By Löwdin's projections, Re1's d orbitals hold 5.95 electrons, and dxy + dx²−y² − (dxz + dyz)/2 − dz² is +0.11, with z along the axis of Vzz; Re2's d orbitals hold 5.94 electrons, and dxy + dx²−y² − (dxz + dyz)/2 − dz² is +0.15, with z along the axis of Vzz. These counts move charge from anions to cations, so they compare only between sites with like neighbours, and to about 0.03 electron. A positive imbalance makes Vzz more positive, but uneven p orbitals, which aren't counted, often outweigh it."]}, "run_times": {"this_property": ["Our DFT code, r²SCAN single point with electric field gradients (12 atoms, 1,152 k-points, 800 eV cutoff): 40 s on 16 vCPUs (AMD EPYC).", "Our DFT code, r²SCAN single point with electric field gradients (12 atoms, 486 k-points, 800 eV cutoff): 56 s on 4 vCPUs (AMD EPYC).", "Our DFT code, r²SCAN single point (12 atoms, 486 k-points): 27 s on 4 vCPUs (AMD EPYC).", "Together these used 16 vCPU-minutes."]}}